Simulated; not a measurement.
{"formula": "C14H15NO2S", "space_group": "P-1", "property": "spin–orbit splittings at the band edges", "method": {"name": "r²SCAN with spin–orbit coupling", "program": "dft", "known_error": "In our tests on 11 semiconductors with no atom heavier than tellurium, r²SCAN's split-off energies were typically 5% under the measured ones (in Carrier and Wei, arXiv:cond-mat/0403409), while its gaps are usually too narrow, and its spin splittings have had only one test against measurement (Sakano et al., arXiv:1205.3005)."}, "notes": ["The bands, and so the gap, were made self-consistent with spin–orbit coupling, with no atom moved.", "The crystal has an inversion, which with time reversal keeps every level twofold, so no band's spins are split.", "Coordinates of k are in the reciprocal axes of the conventional cell.", "The remaining notes are on the crystal's structure and ground state.", "In a crystal of molecules, the gap in r²SCAN+rVV10 was typically 35 to 45% narrower than by G₀W₀ in our tests."], "structure": {"cell": {"a": 8.469, "b": 8.463, "c": 8.962, "alpha": 86.58, "beta": 79.08, "gamma": 73.57}, "sites": [["C", "2i", 0.0229, 0.1907, 0.0493], ["C", "2i", 0.0496, 0.0876, 0.3156], ["C", "2i", 0.0804, 0.1902, 0.8938], ["C", "2i", 0.1158, 0.0879, 0.1483], ["C", "2i", 0.2368, 0.0867, 0.8338], ["C", "2i", 0.2473, 0.4371, 0.1805], ["C", "2i", 0.2708, 0.9832, 0.0857], ["C", "2i", 0.2894, 0.6309, 0.3616], ["C", "2i", 0.3316, 0.9831, 0.9305], ["C", "2i", 0.3571, 0.5165, 0.244], ["C", "2i", 0.3686, 0.4492, 0.7536], ["C", "2i", 0.3899, 0.7056, 0.4213], ["C", "2i", 0.4391, 0.3354, 0.6365], ["C", "2i", 0.4709, 0.5223, 0.8121], ["H", "2i", 0.0309, 0.7909, 0.6465], ["H", "2i", 0.0046, 0.2675, 0.8186], ["H", "2i", 0.0246, 1.0004, 0.6556], ["H", "2i", 0.0997, 0.7296, 0.9048], ["H", "2i", 0.1513, 0.0538, 0.3801], ["H", "2i", 0.1404, 0.4276, 0.2665], ["H", "2i", 0.1567, 0.6589, 0.4081], ["H", "2i", 0.1983, 0.5095, 0.0856], ["H", "2i", 0.2349, 0.4808, 0.7954], ["H", "2i", 0.3153, 0.3144, 0.137], ["H", "2i", 0.3463, 0.9017, 0.1594], ["H", "2i", 0.3363, 0.7929, 0.5134], ["H", "2i", 0.4095, -0.0149, 0.6465], ["H", "2i", 0.4165, 0.6128, 0.9018], ["H", "2i", 0.4538, 0.9036, 0.8836], ["O", "2i", 0.1439, 0.3505, 0.5835], ["O", "2i", 0.3931, 0.1705, 0.4196], ["N", "2i", 0.3001, 0.0764, 0.6751], ["S", "2i", 0.3092, 0.2394, 0.567]], "relaxed_in": "r²SCAN+rVV10", "starting_structure": "a measured one from the Crystallography Open Database"}, "values": {"r²SCAN_gap_without_the_coupling_eV": 3.4, "r²SCAN_gap_with_the_coupling_eV": 3.4, "valence_top_at": "near k = (0.25, 0.25, 0.42)", "conduction_bottom_at": "zone-boundary point k = (0.5, 0, 0.5)", "valence_spin_splitting_meV": 0, "valence_spin_splitting_coefficient_α_eV_Å": 0, "conduction_spin_splitting_meV": 0, "conduction_spin_splitting_coefficient_α_eV_Å": 0}, "ground_state": {"method": "r²SCAN+rVV10", "program": "dft", "energy_above_hull_meV_per_atom": 177, "magnetic_order": "none"}, "notes_on_the_results": {"notes": ["Without the coupling, neither edge is a threefold level that lies clear of the other bands, so no split-off energy is given.", "The remaining notes are on the crystal's structure and ground state.", "Its volume ends 9% smaller than in the measured structure from which it began. The calculation leaves out thermal and zero-point expansion."]}, "run_times": {"this_property": ["r²SCAN single point, 2 runs (66 atoms): 11 s (3×3×3 k-mesh) and 25 s (80 k-points) on 16 vCPUs (Intel Xeon).", "r²SCAN single point with band energies, 2 runs (66 atoms, 3×3×3 k-mesh): 19 s (bands at 23 k-points) and 33 s (bands at 78 k-points) on 16 vCPUs (Intel Xeon).", "r²SCAN+SOC single point with band energies (66 atoms, 3×3×3 k-mesh, with a search for the band edges over many further k-points): 22 s on 16 vCPUs (AMD EPYC).", "Together these used 29 vCPU-minutes."]}}